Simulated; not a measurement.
{"formula": "CuSi2P3", "space_group": "Cc", "property": "second-order optical susceptibility", "method": {"name": "r²SCAN perturbation theory to third order, for the electrons at low frequency with the ions held", "program": "The DFT code, with our own scripts for the figures over directions", "known_error": "The error of these figures isn't known, since our tests against measurement counted no such run."}, "notes": ["The response has local fields but no excitons, and keeps r²SCAN's own gap, which is about 0.5 eV on its k-mesh, though a mesh can miss the band edges."], "caution": "Some of these results are doubtful; see the notes after them.", "values": {"powder_d_pm_per_V": null, "largest_d_with_pump_and_harmonic_polarised_alike_pm_per_V": null}, "structure": {"cell": {"a": 6.383, "b": 11.104, "c": 6.389, "beta": 109.06}, "sites": [["Cu", "4a", 0, 0.0859, 0], ["Si", "4a", 0.0054, 0.249, 0.4969], ["Si", "4a", 0.4834, 0.0824, 0.4958], ["P", "4a", 0.1176, 0.0832, 0.3728], ["P", "4a", 0.1245, 0.2527, 0.8769], ["P", "4a", 0.1267, 0.4183, 0.3739]], "relaxed_in": "r²SCAN", "starting_structure": "a calculated one from the Alexandria database"}, "ground_state": {"method": "r²SCAN", "program": "dft", "energy_above_hull_meV_per_atom": 0, "magnetic_order": "none"}, "notes_on_the_results": {"notes": ["This run failed a check, so its figures are only in these notes, as calculated, and aren't given as values. In r²SCAN the least direct gap is only 0.52 eV, which is too small for us to rely on a response of third order. The program's own bound on the numerical error of its third-order response, in r²SCAN, stayed over a quarter of the largest entry on the meshes that were tried.", "d = χ⁽²⁾/2 in pm/V, with x along a, y along b and z normal to both: d₁₂ = +56.6, d₃₂ = −53.8, d₃₃ = +21.8, d₃₁ = −21.4, d₁₁ = −21.4, d₁₃ = +19.5, and symmetry gives the rest.", "Kurtz and Perry's root mean square over orientations, as for a powder, is 54.3 pm/V. With the pump and its harmonic polarised alike, d reaches 96.1 pm/V, at θ = 65° from z and φ = 119° from x.", "The electrons' refractive index at low frequency is 3.480 for light polarised at θ = 61° from z and φ = 0° from x; 3.576 along b; 3.625 at θ = 29° from z and φ = 180° from x (x lies along a, and z is normal to a and b). Miller's ratio, the powder's d over the cube of the mean susceptibility of 11.7, is 0.034 pm/V.", "The k-points, the basis and the real-space grids leave an error of up to about 100% of the largest entry of χ⁽²⁾. That is the program's own bound, whose part from the k-points was 2 to 25 times the true error in our tests. Where copper's 3d shell is filled, it lies too high in r²SCAN, which tends to make the gap far too narrow, so the electrons' response may be several times too large.", "The remaining notes are on the crystal's structure and ground state.", "At its size, the gap in r²SCAN is typically 20 to 40% too narrow, by our tests, and can be under half the real one."]}, "run_times": {"this_property": ["r²SCAN DFPT Raman tensors and χ⁽²⁾ with their ground state, 2 runs (12 atoms, 6×6×6 k-mesh for the field's response in a reduced basis): 7.4 min (5×5×5 k-mesh) and 7.7 min (4×4×4 k-mesh) on 16 vCPUs (AMD EPYC)."]}}